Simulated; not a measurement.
{"property": "capture of carriers at a defect's level", "host": "Hf₀.₅Zr₀.₅O₂ in hafnia's polar orthorhombic form, with Hf and Zr in alternate (001) planes", "formula": "HfZrO4", "space_group": "Pc", "defect": "F on a site of O next to Ga on a site of Hf", "symbol": "F_O–Ga_Hf", "level": "(0/-1)", "lies_on": "site 2 of O's 4 kinds (2 Hf and 1 Zr at a mean 2.11 Å in the crystal)", "series": ["Capture at the levels of F_O–Ga_Hf in Hf₀.₅Zr₀.₅O₂ in hafnia's polar orthorhombic form, with Hf and Zr in alternate (001) planes", "Capture at the (0/-1) level of F_O in Hf₀.₅Zr₀.₅O₂ in hafnia's polar orthorhombic form, with Hf and Zr in alternate (001) planes, alone and with a neighbouring defect", "Capture at the (0/-1) level of Ga_Hf in Hf₀.₅Zr₀.₅O₂ in hafnia's polar orthorhombic form, with Hf and Zr in alternate (001) planes, alone and with a neighbouring defect"], "method": "Every value is calculated by DFT, and not measured, in our plane-wave PAW DFT code. Each is under its method's name: the screened hybrid HSE06; DD-r²SCAN, which is r²SCAN with a share of 1/ε∞ = 0.205 of unscreened exact exchange; the middle-range hybrid HISS; or plain r²SCAN, whose gap is too narrow. The cell has 144 sites, on r²SCAN's lattice, with one mean-value k-point and smooth cutoffs centred on 510 eV (HSE06 and HISS) and 570 eV (DD-r²SCAN and r²SCAN). Each charge's start came from a search of many sites, shapes and spins in r²SCAN and HSE06, on an earlier build. HSE06 relaxed those starts. To find two states that a downhill path joins, one charge's structure is then given the other charge and relaxed. Each method relaxed both states at those spins, and followed each along the line through the minima, with closed shells kept unpolarised. Lower electronic states were searched for at both minima's structures, and not at the other points. The points take a looser SCF tolerance than the default, which moved a test's energy by under 0.2 meV. Where the carrier leaves its orbital on the defect, the difference of the two curves is extended as a straight line. Levels have Kumagai and Oba's correction (Phys. Rev. B 89, 195205), and count from that method's own band edges. The ions beyond the cell are added, as a second vibration that a point charge displaces, to the relaxation energies, Huang–Rhys factors, light, barriers and cross-sections. Cross-sections follow Alkauskas, Yan and Van de Walle (Phys. Rev. B 90, 075202), on each method's anharmonic curves. All take HSE06's electron–phonon coupling with the bands within 26 meV of the edge, uncorrected for the cell's charge, and a point charge's Sommerfeld factor at HSE06's harmonic mean mass. That analysis is by our own code. There is no spin–orbit coupling, dispersion term, vibrational entropy or narrowing of the gap by vibrations.", "lab_check": {"result": "This kind missed most of the marks that were set before it was compared with measurements. Only its levels passed. The figures are HSE06's, mostly for Si, Ge and GaN, and no gate oxide or silicon nitride was checked.", "levels": "Passed in HSE06 and DD-r²SCAN, and missed in the other two. 55 of 57 were found, and missed by 0.13 eV on average (10% of the gap), and by up to 0.67. DD-r²SCAN's missed by 0.13, HISS's by 0.18 and r²SCAN's by 0.28. Differences within a host missed by 0.14 eV, which is 90% of their mean size, though those over 0.2 eV had the right sign in 93% of pairs. The only three in oxides (Ga₂O₃ and ZnO) were all about 0.4 eV too shallow (34 to 71% of their depth). HSE06's gaps of GaN and AlN are 8% too narrow, and the other hybrids' 5 to 16% too wide. Oxides' gaps may be further off.", "relaxation_energies": "Missed. 20 were too large by 0.17 eV on average (53% of the measured mean), as an offset and not a factor, and the other hybrids' were larger still. In GaN about 0.07 eV of that comes from how the measured ones are defined. Changes within a host were good to 28%, and those over 0.1 eV had the right sign in 96% of pairs. Ten phonon energies were 37% too low, largely as they leave out the ions beyond the cell.", "light": "Missed. All 16 energies were too low, by 0.45 eV on average (17%; DD-r²SCAN's missed by 12% and HISS's by 11%) and by up to 1.3 in ZnO, though changes over 0.2 eV within a host all had the right sign. Ten widths in GaN were within 11% on average, but their order was unreliable.", "cross_sections": "Missed badly. 30 of 44 got a value. The 16 that release under three times their relaxation energy were off by a median factor of 10, and by up to 10⁵. The other 14 were off by a median factor of about 6,000, and by up to 10¹⁰ or more, nearly all too low, as were all 7 at attractive centres.", "barriers": "Missed. The cross-sections' own had a value for only 11, which missed by 0.02 eV on average, or as much as their size. Of the 16 classical barriers on the curves, 8 were under 0.1 eV, and the rest were 0.12 to 2.3 eV. So a high barrier or a small cross-section here doesn't show that the real capture is slow."}, "known_error": "A random sample, of 69 levels of 25 defects, was repeated in HSE06 in a cell about twice as large, at one k-point. In gaps over 2 eV the levels moved by 0.3% of the gap on average, the relaxation energies by 1.5% of their mean and the barriers by 5% of theirs. In narrower gaps those were 1.3%, 7% and 27%, the last mostly in a few cases. Cross-sections typically moved under twofold, but at worst by over 10⁵ (in Ge). By the later, fuller set of those repeats, about one in nine distances between the minima, and one in seven Huang–Rhys factors, moved by 10% or more. Searching 26 crossings in all coordinates changed their barriers by about 20% of their mean, and lowered 5 by over 0.1 eV. In a small cell, VASP's HSE06 repeated 172 sums of the two relaxation energies to 0.3% of their mean in the wider gaps, and to 0.5% in the narrower. In one more it ended in another electronic state, and was 55% higher. A barrier that rests on an extended curve is rough. Searching 61 defects again, with three times the random moves, found a lower state at 7 of their 183 stable charges (4%).", "definitions": "Q is the mass-weighted distance along the straight line from the higher charge's minimum (x = 0) to the lower's (x = 1). A charge's relaxation energy is its energy at the other's structure above its own minimum. Its phonon energy is from the cell's curvature along Q about that minimum, and its Huang–Rhys factor counts the phonons in its relaxation. A barrier on the curves is the least classical energy at which the two states meet, with the carrier at its band's edge. Tunnelling or a crossing off the line can make a real activation energy far lower, and a repulsive centre's field adds to it. Marcus's is (released − λ)²/4λ, for the mean relaxation energy λ, where the two are within twofold. A capture is inverted if it releases more than the final charge's relaxation energy. Light's energies are vertical ones, between the level and that band's edge. They're given where they lie in the gap and both charges keep the carrier on the defect, and don't show that it glows. A width is at half height, for a Gaussian. It takes one vibration along the line for all those in the cell, and so is narrower than they would give wherever soft and stiff ones both take part. A cross-section is for direct capture by many phonons alone, into one final structure, and is the coefficient over √(3kT/m), with the density-of-states mass. It leaves out capture through excited or hydrogen-like states, other vibrations, Auger capture and light, so a real one can be far larger. The carrier is taken to be in its band, though many oxides trap holes by themselves. A host's atom between the sites, with an empty site beside it, has sometimes just swung aside by about 1 Å, with its bonds whole. A small v is a vacancy.", "notes_with_values_in_HSE06_unless_they_name_another_method": ["In this host HSE06 traps a hole with no defect, about 0.35 eV from its band's edge. So a defect binds one only by as much as its level is deeper than that.", "Some of these results are doubtful; see the notes after them."], "band_gap_eV": {"HSE06": 5.62, "DD-r²SCAN": 6.33, "HISS": 6.49, "r²SCAN": 4.47}, "level_above_valence_band_eV": {"HSE06": 5.21, "DD-r²SCAN": 5.64, "HISS": 5.94, "r²SCAN": 4.39}, "distance_between_the_minima_u½Å": {"HSE06": 3.91, "DD-r²SCAN": 4.16, "HISS": 4.18, "r²SCAN": 3.8}, "longest_move_of_an_atom_Å": {"HSE06": 0.56, "DD-r²SCAN": 0.6, "HISS": 0.61, "r²SCAN": 0.54}, "part_of_each_relaxation_energy_from_ions_beyond_the_cell_eV": 0.29, "states": [{"charge": 0, "net_spin_μB": 0, "structure_in_HSE06": "One F lies on a 3-fold site of O, with 1 Hf at 2.07 Å, 1 Zr at 2.20 Å, 1 Ga at 2.44 Å and 3 O at 2.48 to 2.67 Å. One Ga lies on a 7-fold site of Hf, with 5 O at 1.91 to 2.33 Å and 1 F at 2.44 Å. Those two atoms are 2.44 Å apart.", "relaxation_energy_eV": {"HSE06": 1.47, "DD-r²SCAN": 1.57, "HISS": 1.63, "r²SCAN": 1.35}, "phonon_energy_meV": {"HSE06": 39, "DD-r²SCAN": 39, "HISS": 40, "r²SCAN": 37}, "Huang_Rhys_factor": {"HSE06": 34.0, "DD-r²SCAN": 36.0, "HISS": 37.0, "r²SCAN": 32.0}}, {"charge": -1, "net_spin_μB": 1, "structure_in_HSE06": "One F lies on a 3-fold site of O, with 1 Hf at 2.08 Å, 1 Zr at 2.20 Å, 1 Ga at 2.55 Å and 1 O at 2.60 Å. One Ga lies 0.38 Å from a 7-fold site of Hf, with 5 O at 1.96 to 2.54 Å and 1 F at 2.55 Å. Those two atoms are 2.55 Å apart.", "relaxation_is_a_rough_one_from_an_extended_curve_in": "HSE06, DD-r²SCAN, HISS and r²SCAN", "relaxation_energy_eV": {"HSE06": 1.24, "DD-r²SCAN": 1.4, "HISS": 1.49, "r²SCAN": 1.06}, "phonon_energy_meV": {"HSE06": 27, "DD-r²SCAN": 28, "HISS": 29, "r²SCAN": 26}, "Huang_Rhys_factor": {"HSE06": 38.0, "DD-r²SCAN": 43.0, "HISS": 45.0, "r²SCAN": 34.0}}], "electron_capture": {"reaction": "F_O–Ga_Hf(0) + e⁻ → F_O–Ga_Hf(-1)", "centre": "neutral", "energy_released_eV": {"HSE06": 0.41, "DD-r²SCAN": 0.69, "HISS": 0.55, "r²SCAN": 0.07}, "barrier_rests_on_an_extended_curve_in": "HSE06, DD-r²SCAN, HISS and r²SCAN", "Marcus's_barrier_eV": {"HSE06": 0.17, "DD-r²SCAN": 0.11, "HISS": 0.16, "r²SCAN": 0.27}, "absorbed_light_that_frees_the_carrier_eV": {"HSE06": 1.88, "DD-r²SCAN": 2.26, "HISS": 2.18, "r²SCAN": 1.42}, "direct_multiphonon_cross_section_at_300_K_cm²": {"HSE06": 6.9e-18, "DD-r²SCAN": 8.2e-17, "HISS": 2e-18, "r²SCAN": 1.1e-19}, "its_range_among_the_hybrids_in_decades": 1.6, "in_HSE06": {"coupling_eV_per_u½Å": 0.016, "coupling_taken_at": "F_O–Ga_Hf(-1)", "Sommerfeld_factor_at_300_K": 1.0, "coefficient_at_300_K_cm³_per_s": 6e-11, "cross_section_cm²": {"150 K": 1.3e-19, "450 K": 3.9e-17}, "its_activation_energy_near_300_K_eV": 0.13}}, "hole_capture": {"reaction": "F_O–Ga_Hf(-1) + h⁺ → F_O–Ga_Hf(0)", "centre": "attractive", "energy_released_eV": {"HSE06": 5.21, "DD-r²SCAN": 5.64, "HISS": 5.94, "r²SCAN": 4.39}, "barrier_on_the_curves_eV": {"HSE06": "over 2.5", "DD-r²SCAN": "over 2.5", "HISS": "over 2.5", "r²SCAN": "over 2.5"}, "Marcus's_barrier_eV": {"HSE06": "over 2.5", "DD-r²SCAN": "over 2.5", "HISS": "over 2.5", "r²SCAN": 2.11}, "emitted_light_eV": {"HSE06": 3.74, "DD-r²SCAN": 4.07, "HISS": 4.32, "r²SCAN": 3.05}, "its_width_at_0_K_eV": {"HSE06": 0.48, "DD-r²SCAN": 0.48, "HISS": 0.48, "r²SCAN": 0.47}, "doubts_on_the_cross_section": "In HSE06 the capture releases over three times its relaxation energy, where one vibration gives far too little, and other routes usually take over. An attractive centre often captures much faster through its hydrogen-like states.", "direct_multiphonon_cross_section_at_300_K_cm²": {"HSE06": "under 1e-24", "DD-r²SCAN": "under 1e-24", "HISS": "under 1e-24", "r²SCAN": "under 1e-24"}, "in_HSE06": {"coupling_eV_per_u½Å": 0.056, "coupling_taken_at": "F_O–Ga_Hf(-1)", "Sommerfeld_factor_at_300_K": 9.0}}, "agreement_between_methods": {"the_level_lies": {"in the gap's upper half": "HSE06, DD-r²SCAN, HISS and r²SCAN"}, "the_lower_barrier_on_the_curves_is": {"the electron's": "HSE06, DD-r²SCAN, HISS and r²SCAN"}, "the_electron's_capture_is": {"not inverted": "HSE06, DD-r²SCAN, HISS and r²SCAN"}, "the_hole's_capture_is": {"inverted": "HSE06, DD-r²SCAN, HISS and r²SCAN"}, "range_of_λ_among_the_hybrids_as_percent_of_its_mean": 14}, "atoms_in_HSE06": {"orbital_that_takes_the_carrier": "By Löwdin's projections at x = 0.4 and one k-point, which can make like atoms differ, it has 40% on Ga1 (mostly s) and 6% on Zr2 (mostly d), and 7% on the half of the atoms that is furthest from the defect.", "bonds_and_near_distances_that_change_most_Å_from_0_to_-1": ["O4–Ga1 2.013 → 2.771", "O4–Hf2 2.397 → 2.101", "O5–Ga1 2.334 → 2.474", "O2–Zr3 2.323 → 2.204", "O4–Zr1 2.262 → 2.143", "Hf3–O9 2.312 → 2.195"], "columns": "atom | place at x = 0, in Å from the defect's middle | move to x = 1, in Å | moments at x = 0 and 1, in μB | Bader charges likewise", "nearest_atoms": ["F1 | 0.98 -0.56 -0.47 | 0.04 0.05 -0.02 | 0.00 0.03 | -0.81 -0.82", "Ga1 | -0.98 0.56 0.47 | -0.12 -0.14 0.12 | 0.00 0.47 | 2.03 1.49", "O1 | -1.72 -0.97 -0.39 | -0.04 -0.20 0.03 | 0.00 0.08 | -1.36 -1.35", "O2 | -2.22 1.56 1.53 | -0.10 0.01 0.10 | 0.00 0.05 | -1.37 -1.37", "O3 | -0.30 -0.43 2.03 | -0.03 -0.01 0.20 | 0.00 0.04 | -1.35 -1.35", "O4 | 0.05 1.70 -0.83 | 0.34 0.39 -0.22 | 0.00 0.04 | -1.37 -1.36", "Hf1 | 1.84 -2.24 0.39 | -0.01 0.02 -0.01 | 0.00 0.00 | 2.80 2.79", "Zr1 | 1.44 0.62 -2.26 | 0.01 0.06 -0.02 | 0.00 0.01 | 2.75 2.75", "O5 | 0.42 1.99 1.68 | 0.01 0.04 0.01 | 0.00 0.03 | -1.36 -1.36", "O6 | -2.61 1.72 -1.01 | 0.03 0.00 0.00 | 0.00 0.03 | -1.34 -1.35", "O7 | 3.50 -1.11 -0.39 | 0.03 -0.03 0.03 | 0.00 0.00 | -1.38 -1.38", "O8 | 0.20 -3.08 -0.90 | 0.01 0.00 -0.01 | 0.00 0.00 | -1.39 -1.39", "O9 | 2.75 1.57 -0.93 | 0.12 -0.06 -0.01 | 0.00 0.00 | -1.39 -1.39", "Zr2 | -1.20 2.92 -2.12 | 0.03 -0.01 0.00 | 0.00 0.02 | 2.75 2.75", "Hf2 | 1.73 2.91 0.37 | 0.01 -0.01 -0.05 | 0.00 0.02 | 2.77 2.77", "Hf3 | 4.40 0.57 0.35 | 0.01 0.01 -0.02 | 0.00 0.00 | 2.78 2.78", "Zr3 | -3.83 0.58 2.88 | -0.01 0.01 0.01 | 0.00 0.01 | 2.74 2.73"]}, "curves_in_HSE06": {"columns": "x | Q in u½Å | the cell's energy in eV above its own minimum, of F_O–Ga_Hf(0) | of F_O–Ga_Hf(-1). Brackets mark a point that the curve leaves out, as one charge's electrons are changing their state there or before it, and a dash one that wasn't obtained.", "points": ["-0.66 | -2.57 | 2.683 | (3.095)", "-0.53 | -2.09 | 1.469 | (1.888)", "-0.39 | -1.53 | 0.645 | (1.071)", "-0.27 | -1.07 | 0.268 | (0.699)", "0.00 | 0.00 | 0.000 | (0.439)", "0.20 | 0.78 | 0.083 | (0.504)", "0.40 | 1.57 | 0.277 | 0.388", "0.60 | 2.35 | 0.533 | 0.196", "0.80 | 3.13 | 0.836 | 0.053", "1.00 | 3.91 | 1.187 | 0.000", "1.33 | 5.21 | 1.896 | 0.156", "1.64 | 6.44 | 2.761 | 0.604", "1.98 | 7.74 | 3.916 | 1.399", "2.33 | 9.13 | 5.437 | 2.603"]}, "host_crystal": {"primitive_cell_Å": ["0.0000 5.0511 0.0000", "-0.0077 0.0000 5.0781", "5.2654 0.0000 -0.0080"], "supercell_matrix": [[-2, 1, -1], [1, -2, -1], [-1, -2, 1]], "nearest_image_Å": 12.5, "means_over_directions_in_r²SCAN": {"optical_permittivity": 4.88, "static_permittivity": 23.6, "mean_longitudinal_optical_phonon_meV": 83}, "masses_of_one_band_and_valley_in_HSE06": {"electron": {"density_of_states": 1.8, "harmonic_mean": 1.8}, "hole": {"density_of_states": 2.5, "harmonic_mean": 1.7}}}, "notes_on_the_results": {"notes_with_values_in_HSE06_unless_they_name_another_method": ["F_O–Ga_Hf(-1) is never the lowest charge (a negative U), by at least 0.21 eV: 0 and -2 are equal at 5.00 eV from the valence band's edge.", "In HISS an atom moves by over 0.6 Å, so one straight vibration describes the change only roughly."]}, "run_times": ["HSE06 relaxation and search for lower electronic states in our DFT code, 3 runs (144 atoms): 31 to 35 s each on one H100.", "HSE06 in our DFT code: both charges' relaxations, the points of both curves, and the searches for lower electronic states (144 atoms): 262 s on one H100.", "HSE06 relaxation of the perfect supercell, and band edges in the primitive cell, in our DFT code (144 atoms): 24 s on one H200.", "HSE06 electron–phonon couplings with the band edges in our DFT code (144 atoms): 110 s on one H100.", "DD-r²SCAN in our DFT code: both charges' relaxations, the points of both curves, and the searches for lower electronic states (144 atoms): 352 s on one H100.", "DD-r²SCAN relaxation of the perfect supercell, and band edges in the primitive cell, in our DFT code (144 atoms): 31 s on one H200.", "HISS in our DFT code: both charges' relaxations, the points of both curves, and the searches for lower electronic states (144 atoms): 309 s on one H100.", "HISS relaxation of the perfect supercell, and band edges in the primitive cell, in our DFT code (144 atoms): 34 s on one H200.", "r²SCAN in our DFT code: both charges' relaxations, the points of both curves, and the searches for lower electronic states (144 atoms): 918 s on 32 vCPUs (Intel Xeon 6975P-C).", "r²SCAN relaxation of the perfect supercell, and band edges in the primitive cell, in our DFT code (144 atoms): 30 s on 32 vCPUs (AMD EPYC)."]}